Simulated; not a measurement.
{"formula": "Ta2V3Fe", "space_group": "R-3m", "property": "magnetocrystalline anisotropy and orbital moments", "method": {"name": "r²SCAN with spin–orbit coupling, in the projected form, by second variation, summed by tetrahedra", "program": "dft", "known_error": "On 20 ferromagnetic metals in our tests, given their measured structures and orders, it had the measured easy direction for 16 and the anisotropy constant within a factor of two for 10, but another order can reverse its sign. r²SCAN has no unique form for spins that can tilt. On 60 random magnets with small cells, in the DFT code but with smearing, older PAW data and coarser k-meshes, the spin–orbit part in its multicollinear form, which we trust less, differed from the projected form's by a median of 21%, and had the other sign for 6. In the projected form, second variation came within 10% of self-consistent runs for 56 of the 58 of those that had both."}, "notes": ["In the calculated order, spins are opposed in all of the Fe–Fe pairs at 4.94 Å and in none at 4.99 Å. The real crystal's pattern can be another.", "With so heavy an element, second variation can be a third off a self-consistent result.", "The anisotropy is for 0 K, and includes the dipolar energy. We haven't tested the orbital moments against measurements.", "The remaining notes are on the crystal's structure and ground state.", "r²SCAN can give a metal moments that are too large, or that the real one lacks, and can choose the wrong order."], "structure": {"cell": {"a": 4.99, "c": 12.046}, "sites": [["Ta", "6c", 0, 0, 0.3734], ["V", "9d", 0.5, 0, 0.5], ["Fe", "3a", 0, 0, 0]], "relaxed_in": "r²SCAN", "starting_structure": "a calculated one from the Alexandria database"}, "values": {"anisotropy_constant_MJ_per_m3": -3.63, "anisotropy_energy_meV_per_magnetic_atom": -2.0, "easy_plane_at_right_angles_to": "c", "direction_is_clear_of_the_k_point_error": true, "orbital_moments_μB": {"spins along c": {"Ta": -0.005, "Fe": 0.062}, "spins along a": {"Ta": 0.004, "Fe": 0.021}}}, "ground_state": {"method": "r²SCAN", "program": "dft", "energy_above_hull_meV_per_atom": 0, "magnetic_order": "antiferromagnetic"}, "notes_on_the_results": {"notes": ["Spin–orbit coupling is added to the collinear state by second variation. In r²SCAN the spin moments within atomic spheres are Ta ±0.05, Fe ±1.58 μB.", "The spins lie in the plane at right angles to c. Along c they cost 1.96 meV per magnetic atom more, so K = −3.63 MJ/m³, to within about 0.04 from the k-points and how they are summed.", "In meV per magnetic atom, the energy along a less that along c is made of −1.99 from spin–orbit coupling in second variation with smearing, +0.04 from removing the smearing and −0.01 from the dipolar fields between the atoms (without a sample's shape). Half the change in each element's spin–orbit energy is Ta −1.44, V +0.03, Fe −0.58. That splits what two elements cause together equally between them, and would add up to the first part if second order were exact.", "Orbital moments are means over a site's atoms, projected on orthogonalised (Löwdin) atomic orbitals, in second variation, and positive where parallel to the atom's spin.", "The dipolar part is summed over the spin density of the run without spin–orbit coupling. It leaves out each atom's field on itself, taking an atom to be all the points that lie nearest to it.", "In its projected form, r²SCAN sees the spin density only along the direction that is being tested, so a tilt of the spins away from that direction has no exchange field.", "The finest k-mesh has 2,048 points. The directions' energies are summed on it by tetrahedra, which have no smearing but converge more slowly with the k-mesh. The density, the spin and orbital moments and the elements' shares have a Gaussian smearing of 0.1 eV. The PAW data and the cutoff, of 561 eV, are the defaults of the DFT code."]}, "run_times": {"this_property": ["r²SCAN single point (12 atoms, 256 k-points, spin-polarised): 53 s on 4 vCPUs (Intel Xeon).", "NumPy and SciPy, dipolar sum over the spin density: 9 s on 4 vCPUs (Intel Xeon).", "r²SCAN single point with force-theorem magnetic anisotropy, continued from the converged state (12 atoms, 256 k-points, 2,048-point k-mesh for the non-self-consistent bands, spin-polarised): 8.2 min on 4 vCPUs (Intel Xeon).", "Together these used 37 vCPU-minutes."]}}